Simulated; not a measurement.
{"formula": "Na2FeN2", "space_group": "Ibam", "property": "plasma frequency and Fermi velocity", "method": {"name": "r²SCAN", "program": "The DFT code and BoltzTraP2 26.3.1", "known_error": "In our tests on 28 metals, its plasma frequencies missed the measured ones by 13% in the median and were mostly too high, most of all in the magnets Fe and FeSn, at 1.7 and 2.6 times the measured."}, "notes": ["BoltzTraP2 interpolated the bands from 614 irreducible k-points. The sums over the Fermi surface are at 300 K, without spin–orbit coupling, averaged over magnetic domains. The plasma frequency is Drude's, unscreened. All electrons are taken to have one mean free path λ, which isn't calculated. Correlations that make electrons heavier are left out.", "These are the figures of the magnetic order that is given, and can change much with that order.", "The remaining notes are on the crystal's structure and ground state.", "r²SCAN can give a metal moments that are too large, or that the real one lacks, and can choose the wrong order."], "caution": "Some of these results are doubtful; see the notes after them.", "values": {"plasma_frequency_eV": 0.44, "rms_fermi_velocity_1e5_m_per_s": 1.16, "resistivity_times_mean_free_path_1e-16_ohm_m2": 349, "lowest_plasma_frequency_eV": 0.19, "highest_plasma_frequency_eV": 0.67, "resistivity_times_mean_free_path_along_best_axis_1e-16_ohm_m2": 158, "resistivity_times_mean_free_path_along_worst_axis_1e-16_ohm_m2": null}, "structure": {"cell": {"a": 5.753, "b": 9.131, "c": 4.918}, "sites": [["Na", "8j", 0.1183, 0.3458, 0], ["Fe", "4a", 0, 0, 0.25], ["N", "8j", 0.198, 0.0876, 0]], "relaxed_in": "r²SCAN", "starting_structure": "a calculated one, made by putting other elements into a structure from the Materials Project or the Crystallography Open Database and relaxing it with the learned potential PET-OMat"}, "ground_state": {"method": "r²SCAN", "program": "dft", "energy_above_hull_meV_per_atom": 0, "magnetic_order": "antiferromagnetic"}, "notes_on_the_results": {"notes": ["The plasma frequency is 0.67 eV along c, 0.29 along b and 0.19 along a, with a root mean square of 0.44. On their own k-mesh, these sums have 0.070 states per eV and atom at the Fermi level.", "The resistivity times λ is 158 × 10⁻¹⁶ Ω m² along c, 686 along b and 1300 along a, with a harmonic mean of 349. A product of over 999 isn't given as a value, since it is only rough, and the k-mesh's noise can make it far too low.", "A plasma frequency under 0.2 eV may be mostly the k-mesh's noise.", "In this method it has few carriers, whose number rests on a slight overlap of the bands, so these figures are only rough.", "The remaining notes are on the crystal's structure and ground state.", "The ground state's bands, in r²SCAN, touch or overlap only slightly, and that functional can close a real gap."]}, "run_times": {"this_property": ["r²SCAN single point with band energies, 5 runs (20 atoms, 480 k-points, spin-polarised): from 31 s (bands at 82 k-points) to 2.2 min (bands at 320 k-points) on 16 vCPUs, summing to 6.9 min.", "BoltzTraP2, band interpolation and Boltzmann transport, 3 runs (20 atoms, 8 bands): from 4 s (82 irreducible k-points) to 4 s (614 irreducible k-points) on 4 vCPUs (AMD EPYC), summing to 12 s.", "Together these used 1.9 vCPU-hours."]}}